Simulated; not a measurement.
{"formula": "Nb6Co7", "space_group": "R-3m", "property": "magnetic moments under pressure", "method": {"name": "r²SCAN, from cells of slightly less and more volume with the shape and atoms relaxed, at 0 K", "program": "dft", "known_error": "In our tests of r²SCAN on three strongly magnetic metals, the net moment's fall with pressure was within 12% of the measured one in two of them, but three times too small in YFe₂, and in 29 crystals whose d ln m/d ln V was 1 or more, another meta-GGA found no magnetic order in half, and typically differed by a factor of two in the rest."}, "notes": ["The remaining notes are on the crystal's structure and ground state.", "r²SCAN puts the magnetic metals Cr, Fe and Co too low in energy beside many of their compounds, so one that has been made can seem unstable, most of all where that element is among its competing phases.", "r²SCAN can give a metal moments that are too large, or that the real one lacks, and can choose the wrong order."], "caution": "The crystal's structure or ground state is in some doubt; see the notes after the results.", "structure": {"cell": {"a": 4.857, "c": 26.46}, "sites": [["Nb", "6c", 0, 0, 0.1685], ["Nb", "6c", 0, 0, 0.3478], ["Nb", "6c", 0, 0, 0.451], ["Co", "3a", 0, 0, 0], ["Co", "18h", 0.1681, 0.8319, 0.925]], "relaxed_in": "r²SCAN", "starting_structure": "a calculated one from the Materials Project"}, "values": {"log_moment_slope_with_log_volume": 1.63, "hydrostatic_bulk_modulus_GPa": 199}, "ground_state": {"method": "r²SCAN", "program": "dft", "energy_above_hull_meV_per_atom": 37, "magnetic_order": "antiferromagnetic", "kind_of_order_is_decided_in_this_method": false}, "notes_on_the_results": {"notes": ["With 2% less and more volume (steps of 0.02 in ln V), and the shape and atoms relaxed, in the same magnetic order, the pressure changes by +4.15 and −3.80 GPa, which is a bulk modulus of 199 GPa. Each 1% of volume changes a by 0.33% and c by 0.33%.", "The integral of the spin density's size, which is 1.00 μB per atom, changes by −3.27% when squeezed and by +3.27% when stretched, so d ln m/d ln V is 1.63.", "The remaining notes are on the crystal's structure and ground state.", "The magnetic order is undecided, since the lowest states are too close to rank with confidence."]}, "run_times": {"this_property": ["r²SCAN relaxation in a fixed cell, 5 runs (26 atoms, 256 k-points, spin-polarised): from 3.7 min (2 steps) to 5.8 min (4 steps) on 16 vCPUs (AMD EPYC), summing to 23 min."]}}